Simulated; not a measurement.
{"formula": "AgAlS2", "space_group": "P3m1", "property": "lattice thermal conductivity", "of": {"temperature_K": 600}, "method": {"name": "the phonons' Boltzmann equation by relaxation times, with three-phonon and isotope scattering, and wave-like tunnelling between branches, on forces from r²SCAN", "program": "The DFT code and phono3py 4.13, with our own scripts for the force constants", "known_error": "In our tests near 300 K, some in PBEsol, crystals that were too anharmonic for this method or had imaginary modes came out at 0.3 to 4 times the measured value."}, "notes": ["Wavevectors q are in the reciprocal axes of the conventional cell.", "The remaining notes are on the crystal's structure and ground state.", "The measured crystal that matches it was made under high pressure, and may be only metastable at normal pressure.", "A real form can lie above another if it is made at high pressure or temperature. DFT can also misrank two forms, as r²SCAN puts rutile above anatase, and hcp Co above bcc.", "r²SCAN puts Cu's and Ag's filled d levels too high, so such a compound's gap is typically 0.6 to 1.1 eV too narrow, and can close."], "caution": "Some of these results are doubtful; see the notes after them.", "structure": {"cell": {"a": 3.517, "c": 6.852}, "sites": [["Ag", "1a", 0, 0, 0], ["Al", "1b", "1/3", "2/3", 0.4652], ["S", "1a", 0, 0, 0.6462], ["S", "1c", "2/3", "1/3", 0.2614]], "relaxed_in": "r²SCAN", "starting_structure": "a measured one from the Crystallography Open Database"}, "values": {"conductivity_W_per_m_K": null}, "ground_state": {"method": "r²SCAN", "program": "dft", "energy_above_hull_meV_per_atom": 74, "magnetic_order": "none"}, "notes_on_the_results": {"notes": ["The conductivity isn't settled, since the fitted force constants give imaginary phonons, among them one of 9i cm⁻¹ at H (in the Brillouin zone of P3m1), moving the atoms mostly perpendicular to c, with 100% of its kinetic energy on Ag, which may be the fit's error or a real instability.", "With the imaginary modes simply left out, phono3py gives 0.62 W/(m K) at 600 K, as a mean over directions, with principal values from 0.55 to 0.66. That is by relaxation times and tunnelling, and without four-phonon scattering. It may be far off, and counts as no value. In our test in DFT, five real crystals with modes of up to 110i cm⁻¹ came out at 0.3 to 1.9 times their measured conductivities.", "Its harmonic spectrum, by frozen waves, leaves it unsettled whether any mode is imaginary. The lowest came out at 7i cm⁻¹ at q = (2/5, 1/5, 2/5).", "The remaining notes are on the crystal's structure and ground state.", "The crystal lies 74 meV per atom above another structure of this formula, a measured one (COD 1509153) in space group I-42d."]}, "run_times": {"this_property": ["Drawing of randomly displaced supercells: 1 s on 4 vCPUs (AMD EPYC).", "r²SCAN single point, 144 runs: from 7 s (16 atoms, 20 k-points) to 34 s (28 atoms, 15 k-points) on 4 vCPUs, summing to 35 min.", "r²SCAN single point, 10 runs (32 atoms): from 9 s (18 k-points) to 19 s (36 k-points) on 16 vCPUs (AMD EPYC), summing to 1.9 min.", "r²SCAN DFPT permittivity and Born charges with their ground state (4 atoms, 243 k-points, further k-points of its own for the field's response): 40 s on 4 vCPUs (AMD EPYC).", "phono3py, harmonic phonons, after a fit of force constants to given forces (4 atoms, 3,971 q-points): 13 s on 16 vCPUs (AMD EPYC).", "phono3py, phonon Boltzmann transport by relaxation times with three-phonon scattering, after a fit of force constants to given forces (4 atoms, 3,971 q-points): 6.6 min on 16 vCPUs (AMD EPYC).", "Together these used 4.7 vCPU-hours."]}}